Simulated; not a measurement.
{"formula": "Sr2Pd3AgSn4", "space_group": "P-4m2", "property": "Bader charges", "method": {"name": "r²SCAN, with Bader's analysis of the density", "program": "our DFT code", "known_error": "In our tests on over 100 crystals, our DFT code's and VASP's mean charges of an element differed by 0.01 e in the median, and by about 0.3 e at most, in perchlorates, where our DFT code's match a calculation with all the electrons."}, "notes": ["Sites are numbered by element in the order of the structure's list, and are given only where an element's atoms differ by 0.05 e or more.", "A Bader charge is not an oxidation state: in a salt it's usually smaller, and in an alloy it also counts how the atoms share the space.", "Our own script averages the atoms' charges, and gives any maximum of the density on a bond between two like atoms of a non-metal or metalloid to those atoms.", "Electrons between the atoms, as in an electride, count as an atom's unless the density has a maximum there.", "The values leave out spin–orbit coupling."], "values": {"mean_charges_e": {"Sr": 1.42, "Pd": -0.91, "Ag": -0.48, "Sn": 0.09}, "charges_of_unlike_sites_e": {"Pd1": -0.77, "Pd2": -0.99, "Sn1": 0.18, "Sn2": 0.17, "Sn3": 0.01}, "mean_basin_volumes_Å3": {"Sr": 19.9, "Pd": 24.7, "Ag": 22.8, "Sn": 25.1}}, "structure": {"cell": {"a": 4.655, "c": 10.935}, "sites": [["Sr", "2g", 0, 0.5, 0.2471], ["Pd", "1a", 0, 0, 0], ["Pd", "2g", 0, 0.5, 0.6266], ["Ag", "1b", 0.5, 0.5, 0], ["Sn", "1c", 0.5, 0.5, 0.5], ["Sn", "1d", 0, 0, 0.5], ["Sn", "2g", 0, 0.5, 0.8703]], "relaxed_in": "r²SCAN", "starting_structure": "a calculated one from the Alexandria database"}, "ground_state": {"method": "r²SCAN", "program": "our DFT code", "energy_above_hull_meV_per_atom": 12, "magnetic_order": "none"}, "run_times": {"this_property": ["Our DFT code, r²SCAN single point with Bader charges (10 atoms, 384 k-points): 41 s on 4 vCPUs (AMD EPYC)."]}}